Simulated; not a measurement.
{"formula": "BiZnO3", "space_group": "R3", "property": "Seebeck coefficient against doping and temperature", "of": {"carriers": "holes"}, "method": {"name": "Boltzmann equation at a constant relaxation time, on HSE06's bands with spin–orbit coupling, as our own script fitted them to its levels and r²SCAN's", "program": "The DFT code and BoltzTraP2 26.3.1", "known_error": "In our tests on 16 doped crystals with gaps under 1 eV in r²SCAN, it missed 66 measured coefficients by 20 μV/K in the median, and nine in ten by under 70."}, "notes": ["BoltzTraP2 interpolated the bands from 225 k-points that symmetry leaves distinct, and misses further points near the edges by about 1 meV.", "Each mass is that of one parabolic band with as many holes and the same conductivity or Seebeck coefficient.", "The values without an axis are for grains of all orientations side by side.", "While one sign of carrier conducts, the coefficient depends on how the relaxation time changes with energy, and not on its length. The second set of values has scattering in proportion to the density of states, which in doped crystals missed measurements by more, nearly always falling short, and sometimes had the wrong sign.", "Doping only moves the Fermi level in the static crystal's bands, which is crude at 10²¹ per cm³. Phonon drag and polarons are left out, and whether the crystal can be so doped or so heated isn't calculated.", "The remaining notes are on the crystal's structure and ground state.", "The gap of an oxide of Zn, Cd, In or tetravalent Sn in r²SCAN is often half the real one."], "caution": "Some of these results are doubtful; see the notes after them.", "structure": {"cell": {"a": 5.568, "c": 14.167}, "sites": [["Bi", "3a", 0, 0, 0], ["Bi", "3a", 0, 0, 0.2759], ["Zn", "3a", 0, 0, 0.4895], ["Zn", "3a", 0, 0, 0.771], ["O", "9b", 0.0138, 0.3126, 0.8756], ["O", "9b", 0.0292, 0.6181, 0.0458]], "relaxed_in": "r²SCAN", "starting_structure": "a calculated one from the Alexandria database"}, "values": {"net_doping_per_cm3": [1e+18, 1e+19, 1e+20, 1e+21], "seebeck_coefficient_microvolt_per_K": {"300 K": [708, 509, 311, 118], "600 K": [765, 567, 368, 171], "900 K": [786, 597, 398, 200]}, "seebeck_coefficient_with_scattering_by_density_of_states_microvolt_per_K": {"300 K": [692, 494, 296, 102], "600 K": [747, 549, 350, 153], "900 K": [713, 604, 407, 217]}, "seebeck_coefficient_by_axis_microvolt_per_K": {"a": {"300 K": [708, 510, 312, 118], "600 K": [765, 566, 368, 170], "900 K": [786, 597, 399, 200]}, "c": {"300 K": [707, 508, 310, 118], "600 K": [766, 567, 369, 172], "900 K": [785, 597, 398, 199]}}, "conductivity_over_relaxation_time_1e18_per_ohm_m_s": {"300 K": [0.012, 0.12, 1.2, 11], "600 K": [0.01, 0.1, 1.0, 9.5], "900 K": [0.0085, 0.084, 0.84, 7.8]}, "conductivity_over_relaxation_time_by_axis_1e18_per_ohm_m_s": {"a": {"300 K": [0.01, 0.1, 1.0, 9.8], "600 K": [0.0089, 0.089, 0.88, 8.2], "900 K": [0.0073, 0.073, 0.72, 6.7]}, "c": {"300 K": [0.015, 0.15, 1.5, 14], "600 K": [0.013, 0.13, 1.3, 12], "900 K": [0.011, 0.11, 1.1, 9.9]}}, "undoped_seebeck_coefficient_microvolt_per_K": {"900 K": -441}, "undoped_seebeck_coefficient_with_scattering_by_density_of_states_microvolt_per_K": {"900 K": -799}, "undoped_seebeck_coefficient_by_axis_microvolt_per_K": {"a": {"900 K": -422}, "c": {"900 K": -464}}, "undoped_conductivity_over_relaxation_time_1e18_per_ohm_m_s": {"900 K": 0.0014}, "undoped_conductivity_over_relaxation_time_by_axis_1e18_per_ohm_m_s": {"a": {"900 K": 0.0012}, "c": {"900 K": 0.0019}}, "undoped_carriers_of_each_sign_per_cm3": {"900 K": 3.9e+16}, "fermi_level_below_the_valence_band_top_eV": {"300 K": [-0.16, -0.1, -0.04, 0.05], "600 K": [-0.36, -0.24, -0.12, 0.02], "900 K": [-0.58, -0.4, -0.22, -0.03]}, "conductivity_mass_in_electron_masses": {"300 K": [2.4, 2.4, 2.4, 2.5], "600 K": [2.7, 2.7, 2.8, 3.0], "900 K": [3.3, 3.3, 3.4, 3.6]}, "seebeck_mass_in_electron_masses": {"300 K": [5.3, 5.2, 5.2, 4.4], "600 K": [4.1, 4.1, 4.1, 3.7], "900 K": [3.5, 3.5, 3.4, 3.2]}, "highest_power_factor_over_relaxation_time_1e10_W_per_m_K2_s": {"300 K": 18, "600 K": 28, "900 K": 31}, "doping_at_that_power_factor_per_cm3": {"300 K": 5e+20, "600 K": 9e+20, "900 K": 1e+21}, "seebeck_coefficient_at_that_power_factor_microvolt_per_K": {"300 K": 171, "600 K": 184, "900 K": 200}, "gap_of_these_bands_eV": 1.46}, "ground_state": {"method": "r²SCAN", "program": "dft", "energy_above_hull_meV_per_atom": 116, "magnetic_order": "none"}, "notes_on_the_results": {"notes": ["The bands are r²SCAN's, corrected by a fit to HSE06's own levels at 54 k-points. Near the edges the fit misses a point that is left out of it by about 2 meV, on average.", "The bands have a gap of 1.46 eV, against a gap of 0.81 eV in r²SCAN with spin–orbit coupling.", "Within 0.3 eV of their top, the valence bands have maxima at a point near k = (0.27, −0.17, 1.48) (one valley, in one spin–orbit branch) and at a point near k = (0.25, −0.21, 1.46) (one valley, in one spin–orbit branch). Here k is in the reciprocal axes of the conventional cell. Valleys with a barrier of under 15 meV between them count as one. Where the coupling parts the spins, a valley that is named for a point may lie beside it.", "At 900 K and light doping, the undoped crystal's own electrons and holes shrink the second set's values, which then hang on the gap.", "The undoped values hang on the gap, and the coefficient above all on the assumption that electrons and holes have the same relaxation time. At 900 K they hold only for a perfect crystal, since a real one's defects can outnumber so few carriers. At 900 K the coefficient can be tens of μV/K off, since the sums count no state over 18 kT from the Fermi level. At 300 and 600 K the gap is too wide for the sums to give them.", "The highest power factor is sought among the dopings of 10¹⁷ to 10²¹ per cm³ that give the coefficient the carriers' own sign, and leave the Fermi level within 0.5 eV of the gap. At 900 K it is still rising at one of those limits.", "The remaining notes are on the crystal's structure and ground state.", "Another structure of this formula, one from the Materials Project in space group P2_1/c, lies 21 meV per atom below the crystal."]}, "run_times": {"this_property": ["r²SCAN+SOC single point with band energies, 5 runs (10 atoms, 162 k-points): from 9 s (bands at 4 k-points) to 21 s (bands at 106 k-points) on 16 vCPUs (AMD EPYC), summing to 72 s.", "Gaussian-process model of a hybrid's correction to the bands, 3 runs: 1 to 2 s each on 4 vCPUs (AMD EPYC), summing to 5 s.", "HSE06+SOC single point with band energies, 2 runs (10 atoms, 3×3×3 k-mesh, light settings): 1.7 min (bands at 20 k-points) and 2.4 min (bands at 28 k-points) on 16 vCPUs (AMD EPYC).", "BoltzTraP2, band interpolation and Boltzmann transport (10 atoms, 4 bands, 225 irreducible k-points): 4 s on 4 vCPUs (AMD EPYC).", "BoltzTraP2, band interpolation and search for valleys (10 atoms, 4 bands, 225 irreducible k-points): 3 s on 4 vCPUs (AMD EPYC).", "Together these used 86 vCPU-minutes."]}}